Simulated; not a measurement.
{"formula": "Cs2ThSnTe4", "space_group": "P2/m", "property": "spin–orbit splittings at the band edges", "method": {"name": "r²SCAN with spin–orbit coupling", "program": "dft", "known_error": "In our tests on 11 semiconductors with no atom heavier than tellurium, r²SCAN's split-off energies were typically 5% under the measured ones (in Carrier and Wei, arXiv:cond-mat/0403409), while its gaps are usually too narrow, and its spin splittings have had only one test against measurement (Sakano et al., arXiv:1205.3005)."}, "notes": ["The bands, and so the gap, were made self-consistent with spin–orbit coupling, with no atom moved.", "The crystal has an inversion, which with time reversal keeps every level twofold, so no band's spins are split.", "Coordinates of k are in the reciprocal axes of the conventional cell.", "The remaining notes are on the crystal's structure and ground state.", "Without spin–orbit coupling, a narrow gap in r²SCAN+rVV10 of a compound of Sb, Te, Hg or Tl can be too wide as well as too narrow."], "values": {"r²SCAN_gap_without_the_coupling_eV": 1.14, "r²SCAN_gap_with_the_coupling_eV": 1.08, "valence_top_at": "zone-boundary point k = (0.5, 0, 0)", "conduction_bottom_at": "Γ", "valence_spin_splitting_meV": 0, "valence_spin_splitting_coefficient_α_eV_Å": 0, "conduction_spin_splitting_meV": 0, "conduction_spin_splitting_coefficient_α_eV_Å": 0}, "structure": {"cell": {"a": 8.107, "b": 4.642, "c": 9.148, "beta": 106.56}, "sites": [["Cs", "1a", 0, 0, 0], ["Cs", "1e", 0.5, 0.5, 0], ["Th", "1f", 0, 0.5, 0.5], ["Sn", "1g", 0.5, 0, 0.5], ["Te", "2m", 0.227, 0, 0.6936], ["Te", "2n", 0.2599, 0.5, 0.3072]], "relaxed_in": "r²SCAN+rVV10", "starting_structure": "a calculated one from the Alexandria database"}, "ground_state": {"method": "r²SCAN+rVV10", "program": "dft", "energy_above_hull_meV_per_atom": 4, "magnetic_order": "none"}, "notes_on_the_results": {"notes": ["Without the coupling, neither edge is a threefold level that lies clear of the other bands, so no split-off energy is given."]}, "run_times": {"this_property": ["r²SCAN single point, 2 runs (8 atoms): 8 s (32 k-points) and 50 s (120 k-points) on 4 vCPUs (Intel Xeon).", "r²SCAN single point with band energies (8 atoms, 32 k-points, bands at 89 k-points): 7 s on 16 vCPUs (AMD EPYC).", "r²SCAN single point with band energies (8 atoms, 32 k-points, bands at 26 k-points): 22 s on 4 vCPUs (Intel Xeon).", "r²SCAN+SOC single point with band energies (8 atoms, 32 k-points, with a search for the band edges over many further k-points): 8 s on 16 vCPUs (AMD EPYC).", "Together these used 9.3 vCPU-minutes."]}}